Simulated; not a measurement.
{"step": "NH2* → NH* + H*", "face": "PtSi(011)", "about": "Part of a network of reactions for the thermal atomic layer deposition of PtSi on itself. The slab was cut from the crystal at rev-vdW-DF2's lattice (a = 5.657, b = 3.626, c = 5.967 Å), and is 8.2 Å thick, with its lowest 50% of atoms held and Si outermost. In rev-vdW-DF2 it had the lowest surface energy of 37 endings of 9 low-index faces that aren't polar, each in its smallest cell, at chemical potentials midway between those of the film's equilibria with its two neighbouring solids. In rev-vdW-DF2's tests of this slab with Cl, CO and an adatom, a finer k-mesh than the energies' moved an energy of adsorption by up to 0.02 eV (1.4%), and more held layers by 0.11 eV (9.7%), where the percentages are of those energies' mean size.", "method": "Plane-wave PAW DFT in our DFT code. rev-vdW-DF2 made the structures and vibrations, from starts that learned potentials proposed, and r²SCAN+rVV10, optB88-vdW and RPBE are single points on those structures. optB88-vdW is close kin to rev-vdW-DF2, so their agreement shows little, and RPBE has no dispersion, so it binds large fragments too weakly. A star marks what is adsorbed. Each fragment is alone in its cell on a clean face, where a film that grows is crowded and rough. Energies are electronic, with no zero-point energy unless they say so. The slab is Pt48Si48, with its lowest 48 atoms held, in a cell of 1.58 nm² by 22.5 Å, with a dipole correction. Its k-mesh is 2×2 shifted for structures and 2×2 shifted for energies, which are extrapolated from a Gaussian smearing of 0.2 eV. Each energy had a search for lower electronic states. rev-vdW-DF2's also tested for a magnet, and the other methods have spin only where it found one. Wavenumbers are with the slab held still, so by the reduced mass the stretch of a bond to one of its atoms is too low, by up to about half where that atom is much the lighter. Reactants and products are each at their lowest found, and apart, from runs that aren't among those timed here. Atoms count as bonded within 1.22 times the sum of their covalent radii plus 0.1 Å, and hollows of different stacking aren't told apart.", "search": "The learned potential PET-MAD began 18 scans and 40 guesses with the bonds half made, and refined the lowest, which it also tried at 24 other places. Another learned potential climbed from 32 copies of the lowest tops. DFT tried 3 of the lowest paths, and a lower one may exist. Moves between sites and conformers are taken to be faster than the step. One calculator jumped between all these structures, which is the likely cause of any warning on its trajectory's energy.", "known_errors": ["Against 15 barriers of small molecules on Ru, Rh, Ir and NiAl, derived from measurements (three are those of functionals that match molecular beams, one of them RPBE), the mean absolute error was 0.41 eV (46% of the mean size) in rev-vdW-DF2, 0.50 (55%) in r²SCAN+rVV10, 0.35 (39%) in optB88-vdW and 0.16 (18%) in RPBE. On average rev-vdW-DF2 put the 7 from the gas 0.56 eV (77%) too low, the 5 splittings on the surface 0.29 eV (31%) too low and the 3 recombinations 0.28 eV (22%) too high. In rev-vdW-DF2, 29 differences between them of over 0.2 eV (0.87 on average) were 58% off, and 86% had the right sign. So rev-vdW-DF2 missed our pass mark (0.2 eV and 25%, with differences under 50% off and 85% right in sign). RPBE met it. Trends between faces are barely tested. No measured case had a halogen, a precursor or a large ligand, or was on Mo or a silicide.", "A random 162 steps were searched again on PET-MAD alone, about three times as hard and from another seed. In rev-vdW-DF2 its top was over 0.1 eV lower (about 14% of a typical barrier) in 24, and that much higher in 11. Only 10 of the lower ones were converged saddles that lead to the products, and those were at most 0.5 eV lower.", "As a test of the program alone, VASP made r²SCAN+rVV10 single points on the same structures for 1099 steps of smaller fragments without spin. Its barriers differed from our DFT code's by a mean 0.004 eV (0.6% of their mean size), and by at most 0.03."], "outcome": "The top is a saddle that was converged on DFT's forces, with a negative curvature along its mode. DFT relaxations from its two sides gave the structures before and after it. Those could stop at 0.05 eV/Å, so either may be a shelf and no true minimum.", "top_above_the_reactants_eV": {"rev-vdW-DF2": 1.89, "r²SCAN+rVV10": 2.0, "optB88-vdW": 1.9, "RPBE": 1.95, "range": "0.11 eV, 6% of their mean size (0.11 eV without RPBE)"}, "reaction_energy_eV": {"rev-vdW-DF2": 0.75, "r²SCAN+rVV10": 0.71, "optB88-vdW": 0.67, "RPBE": 0.81, "range": "0.14 eV, 19% of their mean size (0.08 eV without RPBE)", "signs": "agree"}, "rates": {"about": "By transition-state theory, at kT/h over the highest in free energy of the top and the two sides, with no tunnelling, diffusion or count of equivalent paths. Where two fragments meet, a constant is per site, and is to be multiplied by both coverages. The adsorbate's atoms vibrate harmonically on a rigid slab, with imaginary modes and those under 50 cm⁻¹ raised to that, which understates the entropy of what is loosely bound.", "°C": [200, 300, 400], "forward": {"rev-vdW-DF2_zero_point_change_to_the_top_eV": -0.18, "rev-vdW-DF2_prefactor_over_the_top_at_300_°C_per_s": "2.9e+12", "log10_rate_constant_per_s": {"rev-vdW-DF2": [-5.8, -2.6, -0.3], "r²SCAN+rVV10": [-6.9, -3.5, -1.1], "optB88-vdW": [-6.0, -2.7, -0.5], "RPBE": [-6.5, -3.2, -0.8], "range": [1.1, 0.9, 0.8], "range_without_RPBE": [1.1, 0.9, 0.8]}}, "backward": {"rev-vdW-DF2_zero_point_change_to_the_top_eV": -0.09, "rev-vdW-DF2_prefactor_over_the_top_at_300_°C_per_s": "1.9e+13", "log10_rate_constant_per_s": {"rev-vdW-DF2": [2.0, 4.1, 5.5], "r²SCAN+rVV10": [0.5, 2.8, 4.4], "optB88-vdW": [1.0, 3.2, 4.8], "RPBE": [2.0, 4.0, 5.4], "range": [1.5, 1.3, 1.1], "range_without_RPBE": [1.5, 1.3, 1.1]}}}, "in_rev-vdW-DF2": {"apart": {"NH2*": "N to 1 Si", "H*": "H to 1 Si", "NH*": "N to 2 Si"}, "along_the_path": {"before": {"eV_against_the_top_on_the_structures_mesh": -1.88, "parting_N1–H2_Å": 1.02, "bonded": "N to 1 Si"}, "top": {"eV_against_the_top_on_the_structures_mesh": 0.0, "parting_N1–H2_Å": 1.61, "bonded": "N to 1 Si; H to 1 Si"}, "after": {"eV_against_the_top_on_the_structures_mesh": -0.81, "parting_N1–H2_Å": 3.1, "bonded": "N to 1 Pt and 1 Si; H to 1 Si"}}, "at_the_top": {"bonds_to_the_slab_Å": {"N1–Si(s)": [1.68], "H2–Si(s)": [1.66]}, "own_bonds_Å": {"N1–H3": 1.02}, "bader_charge_e": -1.2, "bader_charges_e": {"N1": -1.47, "H2": -0.12, "H3": 0.38}, "work_function_eV": {"clean": 5.07, "with_it": 4.99}, "largest_move_of_a_slab_atom_Å": 0.14, "wavenumbers_cm-1": "1295i 96 271 397 694 744 807 1353 3447", "structure_Å": "N1 0.00 0.00 1.40; H2 -0.19 -1.59 1.34; H3 -0.43 0.51 2.17; Si(s) 0.72 0.60 0.01; Si(s) -0.46 -2.57 0.02"}}, "notes_on_the_results": {"doubts": ["NH* moves an atom of the slab by 1.4 Å, so it doesn't simply lie on the face as that was cut."]}, "run_times": ["a search for a fragment's poses with the learned potential PET-MAD (99 atoms): 159 s on 16 vCPUs (AMD EPYC).", "a search for a step's saddles with the learned potential PET-MAD (99 atoms): 860 s on 16 vCPUs (AMD EPYC).", "rev-vdW-DF2 search for a saddle and its ends in our DFT code, with the learned potential PET-MAD choosing the steps, 2 runs (99 atoms): 1,029 to 1,234 s each on 16 vCPUs (AMD EPYC, Intel Xeon).", "rev-vdW-DF2 relaxation of a slab in our DFT code (96 atoms): 43 s on 16 vCPUs (AMD EPYC).", "rev-vdW-DF2 single point on a slab in our DFT code, with a search for lower electronic states, 3 runs (96 to 99 atoms): 43 to 395 s each on 16 vCPUs (AMD EPYC).", "r²SCAN+rVV10 single point on a slab in our DFT code, with a search for lower electronic states, 2 runs (96 to 99 atoms): 122 to 204 s each on 16 vCPUs (AMD EPYC).", "optB88-vdW single point on a slab in our DFT code, with a search for lower electronic states, 2 runs (96 to 99 atoms): 54 to 74 s each on 16 vCPUs (AMD EPYC).", "RPBE single point on a slab in our DFT code, with a search for lower electronic states, 2 runs (96 to 99 atoms): 24 to 36 s each on 16 vCPUs (AMD EPYC).", "searches for saddles and their ends with a learned potential, and not DFT (99 atoms): 32 s on one shared H100.", "rev-vdW-DF2 force constants of an adsorbate by finite differences in our DFT code (99 atoms): 466 s on 16 vCPUs (Intel Xeon)."]}